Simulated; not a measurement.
{"material": "amorphous Co₃₄P₂₅Fe₂₃Ta₁₈", "nominal_atomic_percent": {"Co": 34.0, "Fe": 23.0, "P": 25.0, "Ta": 18.0}, "how_its_cells_were_made": "The learned potential PET-OMat-S 1.0 cooled 4 melts of about 100 atoms (starting temperature 1900 to 2000 K) at 21 to 22 K/ps, with its pressure corrected to DFT's, to 45% of their starting temperature, and then to 300 K in a few ps. VASP, in r²SCAN at one k-point, with collinear spin from a ferromagnetic start, then relaxed each glass's atoms and volume at 0 K. So fast a quench leaves more disorder than a real glass has, and the composition may really crystallise or unmix.", "cell": "Number 3 of 4. One cell's values scatter about the glass's.", "atoms_in_the_cell": {"Co": 33, "Fe": 23, "P": 25, "Ta": 18}, "structure": {"method": "A learned potential's quench, relaxed in r²SCAN by VASP.", "cubic_cell_side_angstrom": 10.712, "positions_angstrom": {"Co": [[0.07, 1.07, 6.12], [2.53, 6.57, 10.46], [8.94, 6.44, 9.42], [8.16, 4.4, 10.45], [6.85, 2.16, 10.65], [10.38, 8.8, 1.71], [6.44, 3.96, 8.95], [0.05, 3.14, 2.52], [10.35, 4.8, 0.49], [8.14, 6.07, 3.82], [10.11, 7.58, 6.52], [7.85, 8.25, 7.62], [4.09, 8.55, 5.54], [5.24, 7.56, 3.38], [6.1, 5.32, 0.4], [8.57, 2.63, 8.72], [2.95, 3.04, 10.49], [0.68, 9.6, 7.44], [9.07, 2.31, 0.93], [8.74, 10.65, 1.45], [4.0, 8.46, 0.97], [5.84, 5.03, 3.89], [6.36, 7.93, 0.99], [2.52, 2.61, 8.04], [6.65, 9.01, 5.25], [3.76, 6.21, 4.66], [0.14, 0.77, 1.75], [2.57, 0.71, 9.78], [3.84, 1.46, 3.22], [4.98, 0.21, 5.47], [2.65, 3.38, 2.38], [2.72, 2.81, 5.31], [1.42, 4.55, 9.22]], "Fe": [[1.83, 7.3, 5.7], [6.59, 2.63, 7.06], [9.78, 4.34, 4.68], [6.59, 6.46, 8.89], [3.85, 4.91, 9.21], [6.83, 1.34, 2.29], [9.5, 0.15, 8.29], [8.72, 6.69, 1.24], [5.67, 8.68, 9.43], [4.48, 1.34, 0.92], [1.1, 9.53, 5.01], [4.79, 1.83, 8.95], [0.35, 3.43, 7.16], [2.45, 10.32, 1.88], [6.38, 10.46, 0.41], [2.49, 0.44, 6.32], [0.06, 7.41, 10.47], [0.94, 6.49, 1.85], [4.2, 10.33, 7.9], [5.28, 3.34, 2.08], [1.39, 1.05, 3.76], [4.11, 7.16, 7.98], [2.61, 8.86, 9.46]], "P": [[10.18, 10.12, 3.44], [0.54, 2.78, 4.81], [4.32, 1.93, 6.7], [6.97, 0.2, 4.35], [9.91, 4.47, 8.96], [0.29, 5.63, 6.07], [4.71, 6.86, 10.38], [6.63, 6.26, 2.3], [1.78, 8.39, 0.89], [8.61, 1.54, 6.73], [2.01, 1.66, 1.18], [9.92, 8.45, 8.51], [3.16, 10.32, 4.23], [4.3, 10.25, 10.26], [5.27, 4.94, 7.43], [8.26, 7.57, 5.37], [5.72, 8.85, 7.19], [9.94, 5.31, 2.68], [7.54, 4.14, 5.09], [3.92, 4.09, 4.05], [2.6, 8.8, 7.16], [1.01, 0.93, 8.12], [5.07, 3.46, 10.61], [8.55, 0.75, 10.16], [1.83, 4.68, 0.73]], "Ta": [[8.57, 5.39, 6.97], [0.34, 10.13, 10.28], [7.85, 3.89, 2.35], [1.55, 5.12, 3.93], [2.65, 7.98, 3.31], [7.87, 8.78, 2.85], [5.17, 9.9, 2.79], [10.35, 7.5, 3.95], [1.22, 6.84, 8.23], [3.94, 5.69, 1.97], [9.0, 1.64, 3.97], [8.29, 8.85, 10.36], [6.9, 0.24, 8.24], [9.15, 9.92, 5.73], [5.82, 2.44, 4.48], [0.33, 2.35, 10.05], [5.99, 6.58, 5.82], [2.8, 4.93, 6.72]]}}, "density": {"method": "The volume that VASP's r²SCAN gave after the learned potential's quench.", "known_error": "Against 31 measured amorphous metals it was 3% high on average, and its root-mean-square error in a change was 9%.", "g_per_cm3": 9.81}}